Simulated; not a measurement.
{"formula": "CdGa2Te4", "space_group": "I-4", "property": "Seebeck coefficient against doping and temperature", "of": {"carriers": "electrons"}, "method": {"name": "Boltzmann equation at a constant relaxation time, on r²SCAN's bands with spin–orbit coupling and without rVV10", "program": "The DFT code and BoltzTraP2 26.3.1", "known_error": "In our only tests with gaps over 1 eV in r²SCAN, on three oxides and TiCoSb, whose gaps reach 2.2 eV, it fell short of all 14 measured coefficients, typically by a third."}, "notes": ["BoltzTraP2 interpolated the bands from 262 k-points that symmetry leaves distinct, and misses further points near the edges by about 1 meV.", "Each mass is that of one parabolic band with as many electrons and the same conductivity or Seebeck coefficient.", "The values without an axis are for grains of all orientations side by side.", "While one sign of carrier conducts, the coefficient depends on how the relaxation time changes with energy, and not on its length. The second set of values has scattering in proportion to the density of states, which in doped crystals missed measurements by more, nearly always falling short, and sometimes had the wrong sign.", "Doping only moves the Fermi level in the static crystal's bands, which is crude at 10²¹ per cm³. Phonon drag and polarons are left out, and whether the crystal can be so doped or so heated isn't calculated.", "The remaining notes are on the crystal's structure and ground state.", "The gap in r²SCAN+rVV10 is typically 20 to 30% too narrow, by our tests.", "With spin–orbit coupling a gap in r²SCAN+rVV10 is usually too narrow, so it needn't be nearer the real one than the gap without."], "values": {"net_doping_per_cm3": [1e+18, 1e+19, 1e+20, 1e+21], "seebeck_coefficient_microvolt_per_K": {"300 K": [-458, -270, -120, -47], "600 K": [-587, -391, -212, -89], "900 K": [-663, -466, -276, -122]}, "seebeck_coefficient_with_scattering_by_density_of_states_microvolt_per_K": {"300 K": [-353, -174, -53, -3], "600 K": [-477, -283, -116, -17], "900 K": [-552, -355, -171, -39]}, "seebeck_coefficient_by_axis_microvolt_per_K": {"a": {"300 K": [-467, -277, -124, -50], "600 K": [-594, -398, -218, -93], "900 K": [-670, -473, -283, -128]}, "c": {"300 K": [-442, -255, -110, -41], "600 K": [-570, -374, -198, -77], "900 K": [-645, -448, -260, -107]}}, "conductivity_over_relaxation_time_1e18_per_ohm_m_s": {"300 K": [0.074, 0.74, 7.1, 53], "600 K": [0.067, 0.67, 6.4, 49], "900 K": [0.057, 0.57, 5.5, 44]}, "conductivity_over_relaxation_time_by_axis_1e18_per_ohm_m_s": {"a": {"300 K": [0.071, 0.72, 7.3, 58], "600 K": [0.069, 0.69, 6.7, 54], "900 K": [0.061, 0.61, 6.0, 49]}, "c": {"300 K": [0.079, 0.77, 6.6, 42], "600 K": [0.063, 0.62, 5.7, 38], "900 K": [0.05, 0.49, 4.7, 33]}}, "undoped_seebeck_coefficient_microvolt_per_K": {"900 K": -225}, "undoped_seebeck_coefficient_with_scattering_by_density_of_states_microvolt_per_K": {"900 K": -37}, "undoped_seebeck_coefficient_by_axis_microvolt_per_K": {"a": {"900 K": -263}, "c": {"900 K": -140}}, "undoped_conductivity_over_relaxation_time_1e18_per_ohm_m_s": {"900 K": 0.0015}, "undoped_conductivity_over_relaxation_time_by_axis_1e18_per_ohm_m_s": {"a": {"900 K": 0.0015}, "c": {"900 K": 0.0014}}, "undoped_carriers_of_each_sign_per_cm3": {"900 K": 1.5e+16}, "fermi_level_above_the_conduction_band_bottom_eV": {"300 K": [-0.06, 0.01, 0.1, 0.3], "600 K": [-0.2, -0.07, 0.06, 0.28], "900 K": [-0.37, -0.19, 0.0, 0.25]}, "conductivity_mass_in_electron_masses": {"300 K": [0.38, 0.38, 0.4, 0.54], "600 K": [0.42, 0.42, 0.44, 0.58], "900 K": [0.49, 0.49, 0.51, 0.64]}, "seebeck_mass_in_electron_masses": {"300 K": [0.76, 0.8, 0.97, 1.6], "600 K": [1.0, 1.0, 1.1, 1.6], "900 K": [1.2, 1.2, 1.3, 1.5]}, "highest_power_factor_over_relaxation_time_1e10_W_per_m_K2_s": {"300 K": 13, "600 K": 40, "900 K": 67}, "doping_at_that_power_factor_per_cm3": {"300 K": 6e+20, "600 K": 6e+20, "900 K": 7e+20}, "seebeck_coefficient_at_that_power_factor_microvolt_per_K": {"300 K": -60, "600 K": -109, "900 K": -142}, "with_a_coefficient_of_at_least_100_microvolt_per_K": {"highest_power_factor_over_relaxation_time_1e10_W_per_m_K2_s": {"300 K": 11}, "doping_at_that_power_factor_per_cm3": {"300 K": 2e+20}, "seebeck_coefficient_at_that_power_factor_microvolt_per_K": {"300 K": -101}}, "gap_of_these_bands_eV": 1.36}, "structure": {"cell": {"a": 6.166, "c": 11.767}, "sites": [["Cd", "2a", 0, 0, 0], ["Ga", "2b", 0, 0, 0.5], ["Ga", "2c", 0, 0.5, 0.25], ["Te", "8g", 0.2238, 0.2481, 0.6386]], "relaxed_in": "r²SCAN+rVV10", "starting_structure": "a measured one from the Crystallography Open Database"}, "ground_state": {"method": "r²SCAN+rVV10", "program": "dft", "energy_above_hull_meV_per_atom": 0, "magnetic_order": "none"}, "notes_on_the_results": {"notes": ["The bands have a gap of 1.36 eV, against a gap of 1.63 eV without spin–orbit coupling.", "Within 0.3 eV of their bottom, the conduction bands have minima at the zone-boundary point k = (0, 0, 1) (one valley), at the zone-boundary point k = (0.5, 0.5, 0) (2 valleys, 0.03 eV higher), at Γ (one valley, 0.04 eV higher), at the zone-boundary point k = (0, 0, 1) (one valley, 0.12 eV higher) and further off at other points. Here k is in the reciprocal axes of the conventional cell. Valleys with a barrier of under 15 meV between them count as one.", "The undoped values hang on the gap, and the coefficient above all on the assumption that electrons and holes have the same relaxation time. At 900 K they hold only for a perfect crystal, since a real one's defects can outnumber so few carriers. At 300 and 600 K the gap is too wide for the sums to give them.", "The highest power factor is sought among the dopings of 10¹⁷ to 10²¹ per cm³ that give the coefficient the carriers' own sign, and leave the Fermi level within 0.5 eV of the gap. At 300 K its coefficient is under 100 μV/K in size, so the carriers' own conduction of heat would leave a poor thermoelectric."]}, "run_times": {"this_property": ["r²SCAN single point, 2 runs (7 atoms): 6 s (4×4×4 k-mesh) and 16 s (200 k-points) on 4 vCPUs.", "r²SCAN single point with band energies, 2 runs (7 atoms, 4×4×4 k-mesh): 24 s (bands at 28 k-points) and 32 s (bands at 62 k-points) on 4 vCPUs (Intel Xeon Platinum 8488C).", "r²SCAN+SOC single point with band energies, 3 runs (7 atoms, 4×4×4 k-mesh): from 17 s (bands at 34 k-points) to 41 s (bands at 125 k-points) on 16 vCPUs (AMD EPYC), summing to 98 s.", "r²SCAN+SOC single point with band energies (7 atoms, 4×4×4 k-mesh, bands at 8 k-points): 22 s on 4 vCPUs (AMD EPYC).", "BoltzTraP2, band interpolation and Boltzmann transport (7 atoms, 14 bands, 262 irreducible k-points): 15 s on 4 vCPUs (AMD EPYC).", "BoltzTraP2, band interpolation and search for valleys (7 atoms, 14 bands, 262 irreducible k-points): 16 s on 4 vCPUs (AMD EPYC).", "Together these used 35 vCPU-minutes."]}}